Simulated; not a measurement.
{"formula": "Ca5Rh", "space_group": "C2/m", "property": "Bader charges", "method": {"name": "r²SCAN, with Bader's analysis of the density", "program": "our DFT code", "known_error": "In our tests on over 100 crystals, our DFT code's and VASP's mean charges of an element differed by 0.01 e in the median, and by about 0.3 e at most, in perchlorates, where our DFT code's match a calculation with all the electrons."}, "notes": ["Sites are numbered by element in the order of the structure's list, and are given only where an element's atoms differ by 0.05 e or more.", "A Bader charge is not an oxidation state: in a salt it's usually smaller, and in an alloy it also counts how the atoms share the space.", "Our own script averages the atoms' charges, and gives any maximum of the density on a bond between two like atoms of a non-metal or metalloid to those atoms.", "Electrons between the atoms, as in an electride, count as an atom's unless the density has a maximum there."], "caution": "The crystal's structure or ground state is in some doubt; see the notes after the results.", "values": {"mean_charges_e": {"Ca": 0.79, "Rh": -3.52}, "charges_of_unlike_sites_e": {"Ca1": -0.06, "Ca2": 1.03, "Ca3": 0.99}, "mean_basin_volumes_Å3": {"Ca": 27.0, "Rh": 63.6}, "electrons_outside_the_atoms_per_formula_unit": 0.46}, "structure": {"cell": {"a": 13.109, "b": 3.687, "c": 9.417, "beta": 114.36}, "sites": [["Ca", "2a", 0, 0, 0], ["Ca", "4i", 0.3345, 0, 0.2283], ["Ca", "4i", 0.3838, 0, 0.6146], ["Rh", "2c", 0, 0, 0.5]], "relaxed_in": "r²SCAN", "starting_structure": "a calculated one from the Alexandria database"}, "ground_state": {"method": "r²SCAN", "program": "our DFT code", "energy_above_hull_meV_per_atom": 89, "magnetic_order": "none"}, "notes_on_the_results": {"notes": ["The density has maxima away from the nuclei, whose 0.46 electrons per formula unit belong to no atom.", "The basins leave out 4% of the cell, where the density is under 0.001 electrons per bohr³ or belongs to no atom.", "The remaining notes are on the crystal's structure and ground state.", "The crystal lies 89 meV per atom above another structure of this formula, one from the Materials Project in space group Pnma.", "No moments are counted, by the atomic spheres and the net moment, but the run that gives the ground state's energy is spin-polarised, which the real crystal may not be. Its spin density's absolute value adds up to 0.31 μB per atom. Other results here may be for a state without spin."]}, "run_times": {"this_property": ["Our DFT code, r²SCAN single point with Bader charges, 2 runs (12 atoms, 225 k-points, spin-polarised): 6.3 to 10 min each on 16 vCPUs (Intel Xeon)."]}}